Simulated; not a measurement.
{"formula": "C8H8CdN6S2", "space_group": "P2_1/c", "property": "Bader charges", "method": {"name": "r²SCAN+rVV10, with Bader's analysis of the density", "program": "our DFT code", "known_error": "In our tests on over 100 crystals, our DFT code's and VASP's mean charges of an element differed by 0.01 e in the median, and by about 0.3 e at most, in perchlorates, where our DFT code's match a calculation with all the electrons."}, "notes": ["Sites are numbered by element in the order of the structure's list, and are given only where an element's atoms differ by 0.05 e or more.", "A Bader charge is not an oxidation state: in a salt it's usually smaller, and in an alloy it also counts how the atoms share the space.", "Our own script averages the atoms' charges, and gives any maximum of the density on a bond between two like atoms of a non-metal or metalloid to those atoms.", "The remaining notes are on the crystal's structure and ground state.", "The gap in r²SCAN+rVV10 is typically 20 to 30% too narrow, by our tests."], "structure": {"cell": {"a": 7.689, "b": 5.641, "c": 14.198, "beta": 107.77}, "sites": [["Cd", "2a", 0, 0, 0], ["C", "4e", 0.0833, -0.0015, 0.3972], ["C", "4e", 0.3555, 0.6881, 0.134], ["C", "4e", 0.4365, 0.0322, 0.0945], ["C", "4e", 0.4585, 0.199, 0.3282], ["N", "4e", 0.1196, 0.1746, 0.4429], ["N", "4e", 0.2915, 0.6031, 0.5857], ["N", "4e", 0.4108, 0.082, 0.854], ["H", "4e", 0.2647, 0.5455, 0.1378], ["H", "4e", 0.2821, 0.0166, 0.8393], ["H", "4e", 0.3583, 0.0744, 0.2863], ["H", "4e", 0.4342, 0.2085, 0.0647], ["S", "4e", 0.0294, 0.7448, 0.8323]], "relaxed_in": "r²SCAN+rVV10", "starting_structure": "a measured one from the Crystallography Open Database"}, "values": {"mean_charges_e": {"Cd": 1.28, "C": 0.61, "N": -1.35, "H": 0.22, "S": 0.13}, "charges_of_unlike_sites_e": {"C1": 0.55, "C2": 0.43, "C3": 1.08, "C4": 0.37, "N1": -1.41, "N2": -1.31, "N3": -1.34, "H1": 0.11, "H2": 0.49, "H3": 0.12, "H4": 0.14}, "mean_basin_volumes_Å3": {"Cd": 15.5, "C": 10.3, "N": 15.4, "H": 5.3, "S": 28.9}}, "ground_state": {"method": "r²SCAN+rVV10", "program": "our DFT code", "energy_above_hull_meV_per_atom": 196, "magnetic_order": "none"}, "notes_on_the_results": {"notes": ["The remaining notes are on the crystal's structure and ground state.", "Its volume ends 6% smaller than in the measured structure from which it began. The calculation leaves out thermal and zero-point expansion."]}, "run_times": {"this_property": ["Our DFT code, r²SCAN+rVV10 single point with Bader charges (50 atoms, 72 k-points): 39 s on 16 vCPUs (AMD EPYC)."]}}